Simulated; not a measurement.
{"formula": "Hf3PtCu2Zn3", "space_group": "P-62m", "property": "Bader charges", "method": {"name": "r²SCAN, with Bader's analysis of the density", "program": "our DFT code", "known_error": "In our tests on over 100 crystals, our DFT code's and VASP's mean charges of an element differed by 0.01 e in the median, and by about 0.3 e at most, in perchlorates, where our DFT code's match a calculation with all the electrons."}, "notes": ["A Bader charge is not an oxidation state: in a salt it's usually smaller, and in an alloy it also counts how the atoms share the space.", "Our own script averages the atoms' charges, and gives any maximum of the density on a bond between two like atoms of a non-metal or metalloid to those atoms.", "Electrons between the atoms, as in an electride, count as an atom's unless the density has a maximum there.", "The values leave out spin–orbit coupling."], "values": {"mean_charges_e": {"Hf": 1.64, "Pt": -1.56, "Cu": -1.37, "Zn": -0.21}, "mean_basin_volumes_Å3": {"Hf": 14.5, "Pt": 22.1, "Cu": 18.0, "Zn": 14.7}}, "structure": {"cell": {"a": 6.846, "c": 3.59}, "sites": [["Hf", "3f", 0.4037, 0, 0], ["Pt", "1a", 0, 0, 0], ["Cu", "2d", "1/3", "2/3", 0.5], ["Zn", "3g", 0.7285, 0, 0.5]], "relaxed_in": "r²SCAN", "starting_structure": "a calculated one from the Open Quantum Materials Database"}, "ground_state": {"method": "r²SCAN", "program": "our DFT code", "energy_above_hull_meV_per_atom": 55, "magnetic_order": "none"}, "run_times": {"this_property": ["Our DFT code, r²SCAN single point with Bader charges (9 atoms, 686 k-points): 79 s on 4 vCPUs (Intel Xeon)."]}}